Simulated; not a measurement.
{"formula": "LaNiOs", "space_group": "Imma", "property": "relaxed structure and formation energy", "method": {"name": "r²SCAN", "program": "dft", "known_error": "On magnetic metals in our tests, it missed measured formation enthalpies by 0.08 eV per atom and volumes by 2% on average. Its competing phases and elements may have used any of our builds. Put on one zero, their energies agreed within 0.13 meV per atom in nine of ten, but about one magnetic run in fifty ended in another state."}, "notes": ["A learned potential took the relaxation's first steps, and DFT finished it. No distortion of lower symmetry was looked for, except any that an order of spins or orbitals brings, so the crystal may be unstable against one.", "The values with spin–orbit coupling rest on a further run, with no atom moved and the spins started along c. All the others leave it out.", "The hull is built from a list of measured and predicted phases of these elements, in the same method. Most of those were relaxed by a learned potential and then loosely by DFT, which in a few left the potential's cell as it was.", "In our tests the cohesive energies of 22 transition metals missed by 0.4 eV per atom on average, and a compound carries its elements' errors in proportion.", "The states at the Fermi level are averaged over about 0.1 eV.", "The formation energy is relative to double hcp La, ferromagnetic fcc Ni and hcp Os.", "Our list of phases has no other structure of this formula, so none was compared."], "caution": "Some of these results are doubtful; see the notes after them.", "structure": {"cell": {"a": 5.035, "b": 5.472, "c": 7.792}, "sites": [["La", "4e", 0, 0.25, 0.62], ["Ni", "4a", 0, 0, 0], ["Os", "4c", 0.25, 0.25, 0.25]], "relaxed_in": "r²SCAN", "before_relaxation": {"source": "a calculated one from the Open Quantum Materials Database", "space_group": "Imma", "cell": {"a": 5.098, "b": 5.46, "c": 7.788}, "sites": [["La", "4e", 0, 0.25, 0.6205], ["Ni", "4a", 0, 0, 0], ["Os", "4c", 0.25, 0.25, 0.25]]}}, "values": {"formation_energy_eV_per_atom": -0.199, "energy_above_hull_meV_per_atom": 0, "cohesive_energy_eV_per_atom": 5.77, "band_gap_eV": 0.0, "states_at_fermi_level_per_eV_per_atom": 0.66, "unenhanced_sommerfeld_coefficient_mJ_per_K2_per_mol_of_atoms": 1.55, "density_g_per_cm3": 12.0, "volume_Å3_per_atom": 17.89, "magnetic_order": "ferromagnetic", "kind_of_order_is_decided_in_this_method": false, "net_moment_μB_per_formula_unit": 0.1, "formation_energy_with_spin_orbit_eV_per_atom": -0.2, "band_gap_with_spin_orbit_eV": 0.0, "states_at_fermi_level_with_spin_orbit_per_eV_per_atom": 0.68, "dimensions_of_bonding": 3, "is_polar": false, "nearest_neighbours_Å": {"Os–Os": 2.52, "Ni–Os": 2.69, "La–Ni": 3.01}, "neighbours": {"La": "6 Ni (4 at 3.01 and 2 at 3.26 Å), 6 Os (2 at 3.15 and 4 at 3.18 Å) and 4 La (2 at 3.23 and 2 at 3.31 Å)", "Ni": "4 Os at 2.69 Å, 2 Ni at 2.74 Å and 6 La (4 at 3.01 and 2 at 3.26 Å) [icosahedron]", "Os": "2 Os at 2.52 Å, 4 Ni at 2.69 Å and 6 La (2 at 3.15 and 4 at 3.18 Å) [icosahedron]"}, "lowest_mixture_of_other_formulas": [{"formula": "La7Ni16", "space_group": "I-42m", "share_of_atoms": 0.479, "formation_energy_eV_per_atom": -0.278, "structure_is_from": "the Materials Project"}, {"formula": "LaOs", "space_group": "P6_3/mmc", "share_of_atoms": 0.375, "formation_energy_eV_per_atom": -0.174, "structure_is_from": "OQMD"}, {"formula": "Os", "share_of_atoms": 0.146}], "energy_above_that_mixture_meV_per_atom": 0}, "notes_on_the_results": {"notes": ["The relaxed crystal is itself among the listed phases, one from OQMD.", "The magnetic order is undecided, since the lowest states are too close to rank with confidence. DFT often gives a metal weak moments that the real one lacks, so this one's may not be real."]}, "run_times": {"relaxation_and_ground_state": ["The learned potential PET-OMat, first guess at the structure, which DFT may not use (6 atoms): 18 s on 4 vCPUs (Intel Xeon).", "r²SCAN single point, 13 runs: from 6 s (6 atoms, 300 k-points, spin-polarised, light settings) to 3.1 min (12 atoms, 150 k-points, spin-polarised, light settings) on 4 vCPUs, summing to 9.7 min.", "r²SCAN relaxation, 2 runs (6 atoms): 21 s (384 k-points, spin-polarised, 5 steps) and 27 s (10×10×10 k-mesh, 4 steps) on 4 vCPUs.", "r²SCAN relaxation (6 atoms, 10×10×10 k-mesh, spin-polarised, 4 steps): 15 s on 16 vCPUs (AMD EPYC).", "r²SCAN single point with band energies (6 atoms, 10×10×10 k-mesh, bands at 322 k-points, spin-polarised): 99 s on 4 vCPUs (Intel Xeon Platinum 8259CL).", "r²SCAN single point with density of states (6 atoms, 6×6×6 k-mesh, 12×12×12 k-mesh for the density of states, spin-polarised): 67 s on 4 vCPUs (AMD EPYC 7R43).", "r²SCAN+SOC single point with density of states (6 atoms, 6×6×6 k-mesh, 12×12×12 k-mesh for the density of states): 58 s on 4 vCPUs (Intel Xeon 6975P-C).", "Together these used 62 vCPU-minutes."]}}